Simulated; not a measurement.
{"material": "Ga0.75Sc0.25N with O on 6.25% of the anion sites and compensating vacancies on 2.08% of the cation sites, stress-free", "series": ["Wurtzites with 3 O on anion sites and 1 cation vacancy, in a cell of 48 formula units, stress-free: the host changes", "Ga0.75Sc0.25N with 3n O on anion sites and n cation vacancies, in a cell of 48 formula units, stress-free: the number n changes"], "method": "Plane-wave PAW DFT in our DFT code, with static nuclei, in a neutral periodic cell of 48 formula units, Ga35Sc12N45O3. Structures were searched with the learned potential PET-MAD, which also proposed the steps, and relaxed on r²SCAN+rVV10's forces at the k-point (¼, ¼, ¼). Values in r²SCAN, PBEsol and LDA are each relaxed again in that functional, on its own lattice, and HSE06's are single points on the r²SCAN+rVV10 structures. Energies, gaps and charges are taken on four k-points that include Γ, after a search for lower electronic states, which also tries spin in the main method, and in the others if the gap is narrow. A gap is between the last filled and the first empty level there, a defect's included. The smooth cutoff is centred at 570 eV, or 510 eV in HSE06. The cell's size and c/a are free, and it keeps its hexagonal shape. The cations are in one fixed quasi-random arrangement. Coordinations are Hoppe's effective ones, with their weighted bond lengths. The dopants' and vacancies' sites aren't searched again in the reversed state, so it can differ in energy. Uniform reversal is a climbing elastic band on which the columns of atoms along c are held in step. The atoms are otherwise free. A barrier is its top over the starting state. That top wasn't tested for a second unstable direction, so a lower way may lie beside it. The polarisation is half the charge that a reversal moves along c, by Berry phases. Those phases, and the images' and the reversed state's energies, are at (¼, ¼, ¼). The steepest slope is the field along c at which the band's own path would run downhill throughout. Nothing is relaxed in a field, so it only estimates the intrinsic coercive field. Real films switch by nuclei and moving walls, at lower fields. The free path holds no atoms, and its barrier depends on the cell's size. It was searched with PET-MAD, on which its way between the saddles rests. The other methods have only the saddle that is highest in the main one.", "known_errors": ["The checks against measurements give mean differences, for r²SCAN+rVV10 unless another method is named. Our marks were set beforehand. A value's is in brackets, and changes between compositions or stresses have to be within 50% of their size, with 80% going the right way.", "The polarisation, against the remanent one of AlScN, AlBN, AlYN, AlGdN, GaScN and ZnMgO films: 7% off on 15 values (mark 10%); the changes are 37% off; 6 of 6 go the right way. This met our marks.", "The steepest slope of a uniform reversal's energy against its polarisation, in stress-free cells, against alloy films' coercive fields: 4.0 times as large on 9 values (mark 50%). This missed our marks. In clamped AlScN it's 6 times. Films switch by nuclei and moving walls.", "That slope's relative changes, against those of coercive fields: the changes are 39% off; 12 of 14 go the right way. This met our marks.", "Barriers have no measured values. Other dopants weren't checked, nor the effects of vacancies.", "VASP's r²SCAN+rVV10 differs by 1% on 6 barriers (of 228 meV per formula unit on average).", "In undoped crystals, on 24 barriers (of 409 meV per formula unit on average), the differences from the RPA are 3% for r²SCAN+rVV10, 4% for r²SCAN, 8% for PBEsol, 4% for LDA and 2% for HSE06.", "The free path is searched twice, the second time harder, and the lower sound one is kept. ", "Our DFT code warns that the Berry phases' mesh is coarse, but 2×2×4 k-points changed 7 polarisations by 0.2% at most.", "Another quasi-random arrangement of the dopants changed 12 uniform barriers by 4% on average, and 19 meV per formula unit at most."], "starting_state": {"r²SCAN+rVV10": {"a_A": 3.267, "c_A": 5.191, "c_over_a": 1.589, "mean_u": 0.3844, "least_and_most_buckling_of_a_column_A": [0.46, 0.65], "volume_per_cation_site_A3": 23.99, "by_element": {"Ga": {"coordination": 4.0, "bond_A": 1.951, "bader_charge_e": 1.66}, "Sc": {"coordination": 4.0, "bond_A": 2.066, "bader_charge_e": 1.91}, "N": {"coordination": 3.9, "bond_A": 1.976, "bader_charge_e": -1.71}, "O": {"coordination": 3.0, "bond_A": 1.935, "bader_charge_e": -1.34}}}, "gap_eV": {"r²SCAN+rVV10": 2.17, "HSE06": 3.03}}, "uniform_reversal": {"by the layered hexagonal structure": {"motion": "Each buckled layer flattens, and buckles the other way.", "barrier_meV_per_formula_unit": {"r²SCAN+rVV10": 243.8, "r²SCAN": 254.8, "PBEsol": 225.1, "LDA": 227.2, "HSE06": 253.7}, "polarisation_uC_per_cm2": {"r²SCAN+rVV10": 117.2, "r²SCAN": 116.9, "PBEsol": 117.1, "LDA": 119.2}, "steepest_slope_as_a_field_there_and_back_MV_per_cm": {"r²SCAN+rVV10": [24.0, 23.4], "r²SCAN": [25.2, 24.5], "PBEsol": [22.1, 21.8], "LDA": [22.6, 22.1]}, "reversed_state's_energy_meV_per_formula_unit": {"r²SCAN+rVV10": 10.8, "r²SCAN": 10.7, "PBEsol": 9.8, "LDA": 10.1}, "r²SCAN+rVV10": {"anions'_mean_travel_against_the_cations_A": 1.206, "effective_charge_of_an_anion_over_that_travel_e": -2.91, "images": {"charge_switched_uC_per_cm2": [0.0, 6.6, 16.2, 29.6, 49.9, 80.4, 119.3, 155.7, 185.1, 205.3, 218.8, 228.2, 234.4], "energy_meV_per_formula_unit": [0.0, 10.4, 41.5, 89.3, 150.9, 214.2, 243.7, 217.3, 158.0, 97.9, 50.8, 21.0, 10.8], "largest_force_left_eV_per_A": 0.03}}, "top": {"r²SCAN+rVV10": {"a_A": 3.415, "c_A": 4.555, "c_over_a": 1.334, "mean_u": 0.5021, "least_and_most_buckling_of_a_column_A": [-0.03, 0.0], "volume_per_cation_site_A3": 23.01, "by_element": {"Ga": {"coordination": 4.0, "bond_A": 1.983, "bader_charge_e": 1.69}, "Sc": {"coordination": 4.6, "bond_A": 2.111, "bader_charge_e": 1.91}, "N": {"coordination": 4.1, "bond_A": 2.014, "bader_charge_e": -1.73}, "O": {"coordination": 3.2, "bond_A": 2.009, "bader_charge_e": -1.35}}}, "gap_eV": {"r²SCAN+rVV10": 2.09, "HSE06": 2.87}}}}, "lowest_free_path_found": {"search": "PET-MAD relaxed 10 paths, towards 1 reversed state. The one that was kept, by its r²SCAN+rVV10 top, began as the route by the layered hexagonal structure, taken by single columns. It has 19 high summits in PET-MAD, of which r²SCAN+rVV10 refined 2.", "barrier_meV_per_formula_unit": {"r²SCAN+rVV10": 93.9, "r²SCAN": 88.9, "PBEsol": 86.9, "LDA": 92.7, "HSE06": 85.8}, "r²SCAN+rVV10": {"barrier_eV_per_cell": 4.51, "barrier_over_the_lowest_uniform_one": 0.39, "columns_at_the_top": {"under a fifth of the way": 13, "on their way": 1, "over four fifths of the way": 10}}, "top": {"r²SCAN+rVV10": {"a_A": 3.285, "c_A": 5.243, "c_over_a": 1.596, "mean_u": 0.4852, "least_and_most_buckling_of_a_column_A": [-0.68, 0.67], "volume_per_cation_site_A3": 24.49, "by_element": {"Ga": {"coordination": 3.9, "bond_A": 1.945, "bader_charge_e": 1.66}, "Sc": {"coordination": 4.0, "bond_A": 2.068, "bader_charge_e": 1.91}, "N": {"coordination": 3.8, "bond_A": 1.972, "bader_charge_e": -1.71}, "O": {"coordination": 3.0, "bond_A": 1.938, "bader_charge_e": -1.34}}}, "gap_eV": {"r²SCAN+rVV10": 2.17, "HSE06": 3.03}}}, "changes": {"from": "GaN with Sc on 25% of the cation sites, stress-free", "the barrier to uniform reversal by the layered hexagonal structure, in meV per formula unit": {"r²SCAN+rVV10": -24.4, "r²SCAN": -24.0, "PBEsol": -23.2, "LDA": -24.9, "HSE06": -22.4, "methods_agree_on_the_sign": "yes"}, "the barrier on the lowest free path found, in meV per formula unit": {"r²SCAN+rVV10": -1.5, "r²SCAN": -1.8, "PBEsol": -1.8, "LDA": -1.7, "HSE06": -2.3, "methods_agree_on_the_sign": "too close to tell"}, "the polarisation that reverses by the layered hexagonal structure, in μC/cm²": {"r²SCAN+rVV10": -4.2, "r²SCAN": -4.2, "PBEsol": -4.4, "LDA": -4.5, "methods_agree_on_the_sign": "yes"}}, "r²SCAN+rVV10_structure_at_the_top_by_the_layered_hexagonal_structure": {"cell_A": [[10.246, 0.0, 0.0], [0.0, 11.831, 0.0], [0.0, 0.0, 9.109]], "fractional_positions": {"Ga": "0.9969 0.0048 0.9686; 0.1595 0.2570 0.9651; 0.0015 0.1641 0.2218; 0.1655 0.4149 0.2194; 0.9959 0.9998 0.4713; 0.1579 0.2532 0.4730; 0.9910 0.1645 0.7180; 0.0029 0.4968 0.9653; 0.0019 0.6681 0.2210; 0.1609 0.9196 0.2190; 0.0009 0.4983 0.4742; 0.1605 0.7511 0.4715; 0.9935 0.6699 0.7194; 0.1603 0.9181 0.7201; 0.3280 0.1700 0.2191; 0.4981 0.4116 0.2240; 0.5049 0.2467 0.4737; 0.3298 0.4969 0.9664; 0.5028 0.7446 0.9702; 0.5011 0.9202 0.2183; 0.5041 0.7517 0.4697; 0.5048 0.9166 0.7218; 0.8376 0.2520 0.9705; 0.6702 0.1627 0.2194; 0.6708 0.9983 0.4689; 0.8329 0.2480 0.4704; 0.6725 0.1647 0.7237; 0.8344 0.4175 0.7190; 0.6696 0.5029 0.9723; 0.8346 0.7473 0.9711; 0.8387 0.9171 0.2214; 0.6708 0.4985 0.4687; 0.8360 0.7505 0.4690; 0.6745 0.6707 0.7175; 0.8346 0.9161 0.7186", "Sc": "0.1571 0.7505 0.9680; 0.3291 0.9996 0.9705; 0.5032 0.2524 0.9752; 0.3326 0.9984 0.4686; 0.3276 0.1712 0.7193; 0.5115 0.4186 0.7186; 0.3332 0.6663 0.2219; 0.3254 0.4910 0.4729; 0.3359 0.6715 0.7167; 0.6733 0.9951 0.9722; 0.8374 0.4145 0.2220; 0.6690 0.6681 0.2235", "N": "0.9995 0.0030 0.2211; 0.1626 0.2464 0.2208; 0.9982 0.1641 0.4790; 0.1522 0.4108 0.4561; 0.9960 0.0003 0.7206; 0.9986 0.1699 0.9627; 0.1664 0.4186 0.9889; 0.0061 0.5084 0.2209; 0.1593 0.7559 0.2171; 0.9998 0.6635 0.4813; 0.1552 0.9134 0.4695; 0.1569 0.7547 0.7237; 0.9886 0.6577 0.9607; 0.1545 0.9232 0.9716; 0.3319 0.0030 0.2218; 0.4994 0.2452 0.2220; 0.3301 0.1768 0.4766; 0.5108 0.4105 0.4771; 0.3324 0.9933 0.7198; 0.5115 0.2440 0.7276; 0.3216 0.1748 0.9638; 0.5001 0.4262 0.9669; 0.3361 0.4906 0.2312; 0.5001 0.7600 0.2238; 0.3306 0.6731 0.4720; 0.5100 0.9147 0.4722; 0.5133 0.7536 0.7181; 0.3372 0.6609 0.9687; 0.4998 0.9058 0.9699; 0.6689 0.9978 0.2211; 0.8367 0.2402 0.2272; 0.6679 0.1629 0.4683; 0.8352 0.4161 0.4751; 0.6711 0.0003 0.7219; 0.8319 0.2525 0.7157; 0.6802 0.1692 0.9766; 0.8364 0.4159 0.9676; 0.6584 0.4927 0.2196; 0.8447 0.7544 0.2263; 0.6691 0.6646 0.4696; 0.8338 0.9162 0.4684; 0.6807 0.5092 0.7234; 0.8332 0.7547 0.7158; 0.6699 0.6674 0.9732; 0.8447 0.9089 0.9738", "O": "0.1503 0.2409 0.7199; 0.9864 0.5081 0.7205; 0.3434 0.5039 0.7115"}}, "run_times": ["one route's r²SCAN+rVV10 relaxations and elastic bands in our DFT code, with starts and steps from PET-MAD (95 atoms): 755 s on 8 vCPUs (AMD EPYC).", "a search for paths with PET-MAD, and its r²SCAN+rVV10 saddles in our DFT code, 2 runs (95 atoms): 2,947 to 4,444 s each on 16 vCPUs (AMD EPYC).", "r²SCAN+rVV10 single points in our DFT code, with a search for lower electronic states and Bader charges (95 atoms): 620 s on 16 vCPUs (AMD EPYC).", "the phases, bands and saddle relaxed again in r²SCAN, in our DFT code, with steps from PET-MAD (95 atoms): 763 s on 8 vCPUs (AMD EPYC).", "r²SCAN single points in our DFT code, with a search for lower electronic states (95 atoms): 312 s on 16 vCPUs (AMD EPYC).", "the phases, bands and saddle relaxed again in PBEsol, in our DFT code, with steps from PET-MAD (95 atoms): 398 s on 8 vCPUs (AMD EPYC).", "PBEsol single points in our DFT code, with a search for lower electronic states (95 atoms): 61 s on 16 vCPUs (AMD EPYC).", "the phases, bands and saddle relaxed again in LDA, in our DFT code, with steps from PET-MAD (95 atoms): 487 s on 8 vCPUs (Intel Xeon).", "LDA single points in our DFT code, with a search for lower electronic states (95 atoms): 57 s on 16 vCPUs (AMD EPYC).", "HSE06 single points in our DFT code, with a search for lower electronic states (95 atoms): 41 s on one H200.", "r²SCAN+rVV10 single points in our DFT code, with a search for lower electronic states and Berry phases (95 atoms): 413 s on 16 vCPUs (AMD EPYC).", "r²SCAN single points in our DFT code, with a search for lower electronic states and Berry phases (95 atoms): 776 s on 16 vCPUs (Intel Xeon).", "PBEsol single points in our DFT code, with a search for lower electronic states and Berry phases (95 atoms): 98 s on 16 vCPUs (AMD EPYC).", "LDA single points in our DFT code, with a search for lower electronic states and Berry phases (95 atoms): 97 s on 16 vCPUs (AMD EPYC)."]}